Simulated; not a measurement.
{"formula": "Pa2Ir6B", "space_group": "Fm-3m", "property": "Bader charges", "method": {"name": "r²SCAN, with Bader's analysis of the density", "program": "our DFT code", "known_error": "In our tests on over 100 crystals, our DFT code's and VASP's mean charges of an element differed by 0.01 e in the median, and by about 0.3 e at most, in perchlorates, where our DFT code's match a calculation with all the electrons."}, "notes": ["A Bader charge is not an oxidation state: in a salt it's usually smaller, and in an alloy it also counts how the atoms share the space.", "Our own script averages the atoms' charges, and gives any maximum of the density on a bond between two like atoms of a non-metal or metalloid to those atoms.", "Electrons between the atoms, as in an electride, count as an atom's unless the density has a maximum there.", "The values leave out spin–orbit coupling.", "The remaining notes are on the crystal's structure and ground state.", "Few compounds of Pa have been made, so a missing competing phase is likelier than usual.", "DFT can miss strong correlation in the 5f bands of protactinium, so the real states at the Fermi level may be quite different."], "values": {"mean_charges_e": {"Pa": 1.87, "Ir": -0.65, "B": 0.16}, "mean_basin_volumes_Å3": {"Pa": 16.6, "Ir": 17.2, "B": 5.7}}, "structure": {"cell": {"a": 8.285}, "sites": [["Pa", "8c", 0.25, 0.25, 0.25], ["Ir", "24e", 0.2567, 0, 0], ["B", "4a", 0, 0, 0]], "relaxed_in": "r²SCAN", "starting_structure": "a calculated one, made by putting other elements into a structure from the Materials Project or the Crystallography Open Database and relaxing it with the learned potential PET-OMat"}, "ground_state": {"method": "r²SCAN", "program": "our DFT code", "energy_above_hull_meV_per_atom": 0, "magnetic_order": "none"}, "run_times": {"this_property": ["Our DFT code, r²SCAN single point with Bader charges (9 atoms, 9×9×9 k-mesh): 45 s on 4 vCPUs (Intel Xeon)."]}}